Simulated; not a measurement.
{"formula": "BaGa2Si2O8", "space_group": "C2/c", "property": "point defect", "of": {"defect": "La on Ba's site"}, "method": {"name": "r²SCAN supercell at one k-point, searched from several starting structures in PBEsol, relaxed in VASP, given its energies by single points in our DFT code, corrected for its size, and set against HSE06's band edges", "program": "VASP 6.6.1 for the supercells' structures, with our DFT code for their energies, our DFT code for the band edges and the permittivity, and pydefect 0.10.1 for the correction", "known_error": "Twenty donors' levels were 0.15 eV from measured ones on average, but the seven deeper than 0.1 eV were 0.4 off and the worst 1.4; formation energies were 0.5 eV off for Schottky and Frenkel pairs, nearly all in halides, and a like calculation of neutral oxygen vacancies was 0.8 eV off. All those tests but the oxygen vacancies' had VASP's energies for the supercells, and not our DFT code's. The cells weren't relaxed again in our DFT code, which would usually change the energies only slightly."}, "notes": ["Charges from +1 to −1 were calculated, in a supercell of 104 atoms whose images lie 12.0 Å apart. There, at one mean-value k-point, away from Γ, VASP relaxed eleven defect structures with PBEsol, and then, with r²SCAN, the best at each charge that the defect held. A relaxation stops, often at its first step in the second functional, once it is predicted to gain under 4 meV more in the first or 8 meV in the second, and that gain is counted. One that runs out of steps may have up to 50 meV left. The size correction (after Kumagai and Oba) uses a static permittivity of 6.3 to 9.7 by axis.", "Where La has a partly filled d or f shell, its levels are less sure, since r²SCAN misplaces such a shell.", "The remaining notes are on the crystal's structure and ground state.", "A real form can lie above another if it is made at high pressure or temperature. DFT can also misrank two forms, as r²SCAN puts rutile above anatase, and hcp Co above bcc.", "The gap in r²SCAN is typically 20 to 30% too narrow, by our tests."], "caution": "Some of these results are doubtful; see the notes after them.", "structure": {"cell": {"a": 13.497, "b": 13.243, "c": 8.75, "beta": 100.86}, "sites": [["Ba", "8f", 0.1861, 0.2499, 0.2157], ["Ga", "8f", 0.0762, 0.1239, 0.534], ["Ga", "8f", 0.1301, 0.434, 0.886], ["Si", "8f", 0.0766, 0.3621, 0.5204], ["Si", "8f", 0.1444, 0.0706, 0.9046], ["O", "8f", 0.0447, 0.3676, 0.9917], ["O", "8f", 0.0604, 0.1172, 0.9967], ["O", "8f", 0.1072, 0.2496, 0.4689], ["O", "8f", 0.1159, 0.4308, 0.3894], ["O", "8f", 0.1353, 0.051, 0.3984], ["O", "8f", 0.1376, 0.3838, 0.6951], ["O", "8f", 0.1425, 0.1187, 0.7341], ["O", "8f", 0.2499, 0.1159, 0.0043]], "relaxed_in": "r²SCAN", "starting_structure": "a measured one from the Crystallography Open Database"}, "values": {"host_band_gap_eV": 6.0, "stable_charges": [1, 0], "further_charges_may_be_stable": true, "transition_levels": [{"charges": "+1/0", "above_valence_band_eV": null, "below_conduction_band_eV": null}], "formation_energy_with_fermi_level_at_valence_band_top_eV": {"+1": -2.99, "0": null, "-1": 7.15}, "formation_energy_with_fermi_level_in_mid_gap_eV": 0.0, "growth_for_these_energies": {"favours_the_defect": "most", "chemical_potentials_from_elements_at_0_K_eV": {"La": -5.09, "Ba": -4.21}, "in_equilibrium_with": ["solid Ga₂O₃ from the Materials Project", "solid GaO from our own calculations", "solid SiO₂ from the Materials Project", "solid La₂Si₂O₇ from the Materials Project"]}, "unpaired_electrons": {"+1": 0, "0": 1}}, "ground_state": {"method": "r²SCAN", "program": "our DFT code", "energy_above_hull_meV_per_atom": 10, "magnetic_order": "none"}, "notes_on_the_results": {"notes": ["Aligned by the mean electrostatic potential, HSE06's valence-band top lies 0.84 eV below r²SCAN's, and its conduction-band bottom 0.37 eV above r²SCAN's, whose gap is 4.80 eV with the supercell's settings. Unless it is said below, a deep level stays put while those edges move, so its depth changes by that edge's shift.", "The formation energies and levels are from single points in our DFT code with r²SCAN, at the same k-point, on the structures that VASP relaxed: the perfect cell's and the defect's at charges of +1, 0 and −1, and also as the trapped electron distorts it. The elements' energies are our DFT code's too, as the chemical potentials are. The structures, the spins, the orbitals that decide which states count and the relaxation that follows a capture are VASP's. So are r²SCAN's own gap and band edges above.", "It isn't known whether the defect can turn negative.", "At a charge of +1, it has 8 O at 2.51 to 2.92 Å, where Ba had 8 O at 2.63 to 3.08 Å. At a charge of 0 the defect has the localised electron. 100% of its orbital is on one La. The La's 9 bonds to O, of 2.51 to 3.29 Å, change by between −0.07 and +0.24 Å.", "At a charge of −1 it or the atoms near it can rearrange, but the best such structure that was found misses being stable by 0.28 eV where it comes nearest: it has 8 O at 2.31 to 3.25 Å, where Ba had 8 O at 2.63 to 3.08 Å, and lies 0.3 Å off the site, and 2 Ga atoms have moved 0.6 to 0.7 Å off their sites.", "The following capture's numbers are only for information, and aren't settled, since the energy of one of its two charges isn't. At a charge of 0 the defect can capture a hole from the valence-band top, which frees 3.87 eV. The atoms then move, by 3.8 amu^½ Å in mass-weighted distance, and give 1.16 eV to phonons, so the emission peaks at 2.71 eV. Of that relaxation, 0.42 eV is the correction for the cell's size, mostly for the ions' polarisation beyond it. The motion and its forces are only those within the cell. By the forces that set off that motion, the phonons' mean energy is 59 meV, and so the Huang–Rhys factor is 20. That makes the band 0.62 eV wide at half its height in the cold, and 0.68 eV at 300 K. The two states' parabolas cross 1.6 eV up, which is the classical barrier to capture without light. Any error in HSE06's gap passes into these energies.", "At a charge of 0 the electron settles on La, whose empty 4f levels r²SCAN puts too low, so that charge's energy and levels aren't settled.", "These numbers aren't settled, and are only for information. With the Fermi level at the valence-band top, the formation energy came out at 0.88 eV at a charge of 0. A localised carrier's energy is from an orbital of the distorted cell without it, and moves with its band edge from r²SCAN to HSE06. Counted from the valence-band top, the runs put the level (+1/0) at 3.87 eV.", "O₂ is taken as no richer than at 1000 K and 1 bar, and all else is at 0 K. With the Fermi level less than 2.99 eV above the valence-band top its energy is below zero, so it would form until it had pushed the Fermi level back.", "Only the nearest neighbours are listed, so longer bonds may be left out. HSE06 often makes so wide a gap too narrow, by a few tenths of an eV or, in the widest, by over 2 eV, so levels may lie further from one edge or both than is given, and one just inside the true gap may be missed. The edges' error also passes into the formation energies of charged states, and of those with a shallow or localised carrier.", "Since r²SCAN puts La's 4f levels too low, the charge of 0 may not be stable at all.", "The remaining notes are on the crystal's structure and ground state.", "The crystal lies 10 meV per atom above another structure of this formula, one built by analogy with a form of BaAl₂Si₂O₈, in space group P2_1/c."]}, "run_times": {"this_property": ["Our DFT code, r²SCAN single point (52 atoms, 18 k-points): 15 s on 16 vCPUs (AMD EPYC).", "Our DFT code, r²SCAN single point, 5 runs (104 atoms, 1 k-point): from 30 s to 2.0 min (both of those: charged cell) on 4 vCPUs (Intel Xeon), summing to 6.3 min.", "Our DFT code, HSE06 single point (52 atoms, 8 k-points): 4.4 min on 32 vCPUs (AMD EPYC).", "Our DFT code, r²SCAN single point with band energies (52 atoms, 30 k-points, bands at 4 k-points): 23 s on 16 vCPUs (AMD EPYC).", "Our DFT code, r²SCAN single point with band energies (52 atoms, 30 k-points, bands at 12 k-points): 86 s on 4 vCPUs (Intel Xeon).", "Our DFT code, r²SCAN DFPT Γ-point phonons, permittivity and Born charges with their ground state (52 atoms, 18 k-points, further k-points of its own for the field's response): 5.2 min on 16 vCPUs (Intel Xeon).", "pydefect, finite-size charge corrections, 19 runs: 2 to 4 s each on 4 vCPUs, summing to 53 s.", "Its runs, timed or not, include those on the perfect crystal, and any on an element, but not those behind its hull of competing phases."]}}